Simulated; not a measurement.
{"formula": "Cs2RbLaCl6", "space_group": "C2/m", "property": "spin–orbit splittings at the band edges", "method": {"name": "r²SCAN with spin–orbit coupling", "program": "dft", "known_error": "In our tests on 11 semiconductors with no atom heavier than tellurium, r²SCAN's split-off energies were typically 5% under the measured ones (in Carrier and Wei, arXiv:cond-mat/0403409), while its gaps are usually too narrow, and its spin splittings have had only one test against measurement (Sakano et al., arXiv:1205.3005)."}, "notes": ["The bands, and so the gap, were made self-consistent with spin–orbit coupling, with no atom moved.", "The crystal has an inversion, which with time reversal keeps every level twofold, so no band's spins are split.", "Coordinates of k are in the reciprocal axes of the conventional cell.", "The remaining notes are on the crystal's structure and ground state.", "The gap of a halide in r²SCAN+rVV10 is typically 25 to 35% too narrow, by our tests."], "structure": {"cell": {"a": 13.578, "b": 7.851, "c": 8.383, "beta": 122.95}, "sites": [["Cs", "4i", 0.2411, 0, 0.7345], ["Rb", "2a", 0, 0, 0], ["La", "2d", 0, 0.5, 0.5], ["Cl", "4i", 0.274, 0, 0.1739], ["Cl", "8j", 0.0643, 0.2533, 0.3362]], "relaxed_in": "r²SCAN+rVV10", "starting_structure": "a calculated one from the Alexandria database"}, "values": {"r²SCAN_gap_without_the_coupling_eV": 5.43, "r²SCAN_gap_with_the_coupling_eV": 5.36, "valence_top_at": "zone-boundary point k = (0, 0, 0.5)", "conduction_bottom_at": "zone-boundary point k = (1, 0, −0.5)", "valence_spin_splitting_meV": 0, "valence_spin_splitting_coefficient_α_eV_Å": 0, "conduction_spin_splitting_meV": 0, "conduction_spin_splitting_coefficient_α_eV_Å": 0}, "ground_state": {"method": "r²SCAN+rVV10", "program": "dft", "energy_above_hull_meV_per_atom": 45, "magnetic_order": "none"}, "notes_on_the_results": {"notes": ["Without the coupling, neither edge is a threefold level that lies clear of the other bands, so no split-off energy is given."]}, "run_times": {"this_property": ["r²SCAN single point, 2 runs (10 atoms): 11 s (3×3×3 k-mesh) and 26 s (5×5×5 k-mesh) on 4 vCPUs (Intel Xeon).", "r²SCAN single point with band energies (10 atoms, 3×3×3 k-mesh, bands at 74 k-points): 8 s on 16 vCPUs (AMD EPYC).", "r²SCAN single point with band energies, 2 runs (10 atoms, 3×3×3 k-mesh): 21 s (bands at 29 k-points) and 39 s (bands at 33 k-points) on 4 vCPUs (Intel Xeon).", "r²SCAN+SOC single point with band energies (10 atoms, 3×3×3 k-mesh, with a search for the band edges over many further k-points): 15 s on 16 vCPUs (Intel Xeon).", "Together these used 13 vCPU-minutes."]}}